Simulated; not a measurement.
{"material": "A free film of monoclinic (P2₁/c) HfO2 with (100) faces, 6 layers of cations thick, at its crystal's own lattice, with 1 × (NH3 taken up) on each face of the cell", "series": ["A free film of monoclinic (P2₁/c) HfO2 with (100) faces, 6 layers of cations thick, at its crystal's own lattice, with both faces ended alike. What changes is the ending.", "A free film of HfO2 with faces that come from the fluorite cube's {100}, 6 layers of cations thick, at its crystal's own lattice, with 1 × (NH3 taken up) on each face of the cell. What changes is the phase and its face.", "A free film of a compound in the phase monoclinic (P2₁/c) with (100) faces, 6 layers of cations thick, at its crystal's own lattice, with 1 × (NH3 taken up) on each face of the cell. What changes is the compound.", "A free film of monoclinic (P2₁/c) HfO2 with (100) faces, 6 layers of cations thick, at its crystal's own lattice, with n × (NH3 taken up) on each face of the cell. What changes is the number n."], "method": "Plane-wave PAW DFT in VASP 6.6.1, with static nuclei and a 600 eV cutoff, on a neutral periodic film of Hf12O24H6N2 with 14 Å of vacuum and a dipole correction. It was cut from the crystal's r²SCAN+rVV10 structure (indexed on a cell of 5.087, 5.183 and 5.249 Å at 90.0°, 99.3° and 90.0°), with a face of 5.183 × 5.249 Å at 90.0°. Energies are on a 2×2 k-mesh that is shifted off Γ. Levels are on a 2×2 one with Γ, which can miss a band's edge, and so are HSE06's energies, as differences from r²SCAN+rVV10's. One-shot HSE06 is HSE06's energy and levels on r²SCAN+rVV10's orbitals, without self-consistency. There is no vibrational energy, substrate or electrode. The learned potential PET-MAD, with an electrostatic term of ours, relaxed 660 arrangements of a face on 2 cuts of the crystal, with the inside held, and then 52 whole films. It also relaxed 1 start made from the forms that like films take at another thickness or strain, in a smaller cell or in a like compound. With steps from PET-MAD, r²SCAN+rVV10 relaxed 1 structure. No larger cell was searched, and no other phase unless this film or a like one fell into it. Every atom was free, with no symmetry. The other functionals' values are single points on that structure and on its crystal's. By our own marks, a film keeps its phase if at most a twentieth of its middle layers' bonds break, as few are new, and as vectors they lie within 0.42 Å of the crystal's on average. A bond that moves by over 1.2 Å counts as broken.", "known_errors": ["r²SCAN+rVV10's adsorption energies of water, with no vibrations, against 10 heats measured on oxides' powders: 39% off on average (our mark is 25%), and 10 are too large in size; the changes between them are 59% off (mark 50%), and 26 of 33 go the right way. This missed our marks.", "r²SCAN+rVV10's adsorption energies of water and ammonia, with no vibrations, against 6 from thermal desorption off single faces of TiO2 and MgO: 24% off on average (our mark is 25%), and 5 are too large in size; the changes between them are 40% off (mark 50%), and 6 of 6 go the right way. This met our marks.", "r²SCAN+rVV10's surface energies with water, against 7 measured on powders: 62% off on average (our mark is 25%), and 0 are too large in size; the changes between them are 92% off (mark 50%), and 13 of 17 go the right way. This missed our marks.", "The crystals' ionisation energies in HSE06, one-shot or self-consistent, against 9 from photoemission on oxides and GaN: 7% off on average (our mark is 10%), and 3 are too large in size; the changes between them are 71% off (mark 50%), and 24 of 27 go the right way. This missed our marks.", "A search with twice the effort, from another seed, found a lower form, by over 0.02 J/m², in 3 of 34 films with an ending or moved ions that keep their phase. The largest gain was 0.09 J/m², or 8% of their mean surface energy.", "The records give the forms so found, but a film with no such start may have missed as much.", "With hydrogen on the faces, the levels depend on which of several nearly tied arrangements is lowest. In 33 of our first 94 watered films with several forms, those within 0.1 eV of each other differed by over 0.5 eV in the vacuum's step, and by up to 1.9 eV, or 30% of an ionisation energy.", "In PBEsol, Quantum ESPRESSO's energies for each area differ from VASP's by 1.1% on average, in 82 of our bare films.", "On average over the 348 of our bare HfO2 films that had both, one-shot HSE06 differs from self-consistent HSE06 by 0.3% in the energy for each area, +0.05 eV (+0.6%) in the ionisation energy and +0.13 eV (+2.5%) in the gap.", "Another code, our DFT code, with its own PAW files, puts the polar, antipolar and tetragonal crystals' r²SCAN+rVV10 energies over the monoclinic's within 2.1 meV per cation of VASP's, and within 3.5%."], "thickness_at_the_crystal's_density_nm": 1.51, "r²SCAN+rVV10_phase": "Of the 40 bonds that its middle has as cut, it has broken 0, and it has made 0 new. As vectors they lie 0.02 Å from the crystal's. The coordination there is 6.8. So it keeps its phase.", "energies": {"about": "The film's energy over that of its crystal and the gases, for the area of its two faces, so it's their mean. The cell takes up 2 NH3, as free molecules at 0 K.", "surface_energy_J_per_m2": {"r²SCAN+rVV10": 1.149, "r²SCAN": 1.015, "PBEsol": 0.868, "LDA": 0.868, "one-shot HSE06": 0.97, "HSE06": 0.963, "spread_as_percent_of_the_main_value": 24}, "the_compound's_usual_phase": "monoclinic (P2₁/c)", "the_film's_energy_over_that_phase's_crystal_and_the_gases_meV_per_cation": {"r²SCAN+rVV10": 325.3, "r²SCAN": 287.2, "PBEsol": 245.6, "LDA": 245.7, "one-shot HSE06": 274.4, "HSE06": 272.5}, "coverage": "3.68 × (NH3 taken up) per nm²", "energy_of_the_change_from_the_bare_film_eV": {"for": "each (NH3 taken up)", "r²SCAN+rVV10": -1.787, "r²SCAN": -1.613, "PBEsol": -1.608, "LDA": -1.981, "one-shot HSE06": -1.454, "HSE06": -1.458, "methods_agree_on_the_sign": "yes"}}, "r²SCAN+rVV10_stress": {"about": "The film's stress beyond its crystal's, as the mean of its two faces. It's positive where a face would shrink, and x is along the cell's first axis.", "surface_stress_N_per_m": {"xx": 0.7, "yy": -1.17, "xy": 0.0}}, "levels_eV": {"the_top's_vacuum_over_the_bottom's": {"r²SCAN+rVV10": 0.0, "r²SCAN": 0.0, "PBEsol": 0.0, "LDA": 0.0, "HSE06": -0.01}, "about_the_edges": "Against the vacuum beside each face. The film's own edges are its last filled and first empty levels, wherever in the film they lie. The crystal's edges are those of the bulk, placed by the mean potential at the middle layers' cations, so they leave out surface states and confinement.", "the_film's_own_edges": {"r²SCAN+rVV10": {"top": {"ionisation_energy": 5.44, "electron_affinity": 1.29}, "bottom": {"ionisation_energy": 5.45, "electron_affinity": 1.3}, "gap": 4.15}, "one-shot HSE06": {"top": {"ionisation_energy": 6.18, "electron_affinity": 0.85}, "bottom": {"ionisation_energy": 6.19, "electron_affinity": 0.86}, "gap": 5.33}, "HSE06": {"top": {"ionisation_energy": 6.14, "electron_affinity": 0.97}, "bottom": {"ionisation_energy": 6.14, "electron_affinity": 0.97}, "gap": 5.17}}, "the_crystal's_edges": {"r²SCAN+rVV10": {"top": {"ionisation_energy": 5.85, "electron_affinity": 1.29}, "bottom": {"ionisation_energy": 5.85, "electron_affinity": 1.3}, "gap": 4.55}, "one-shot HSE06": {"top": {"ionisation_energy": 6.59, "electron_affinity": 0.83}, "bottom": {"ionisation_energy": 6.59, "electron_affinity": 0.83}, "gap": 5.76}, "HSE06": {"top": {"ionisation_energy": 6.56, "electron_affinity": 0.9}, "bottom": {"ionisation_energy": 6.57, "electron_affinity": 0.91}, "gap": 5.66}}, "change_in_the_crystal's_ionisation_energy_from_the_bare_film_as_the_faces'_mean": {"r²SCAN+rVV10": -2.09, "one-shot HSE06": -2.08, "HSE06": -2.12, "methods_agree_on_the_sign": "yes"}}, "r²SCAN+rVV10_structure": {"about": "Coordinations are Hoppe's effective ones, with their weighted bond lengths. An anion's charge is Bader's, with its hydrogens'. A face's anions are those down to 1.2 Å under its outer layer of cations.", "space_group_within_0.05_A": "P2_1", "its_cut_leaves_two_like_faces": true, "the_crystal": {"coordination": 6.8, "bond_A": 2.125, "bader_charge_e": 2.65, "anions": ["4 O on 3 cations at 2.08 Å, -1.30 e", "4 O on 4 cations at 2.19 Å, -1.35 e"]}, "layers_of_cations_from_the_top": {"coordination": [5.9, 6.7, 6.8, 6.8, 6.7, 5.9], "bond_A": [2.104, 2.122, 2.125, 2.125, 2.122, 2.104], "bader_charge_e": [2.57, 2.64, 2.65, 2.65, 2.64, 2.57]}, "spacings_between_them_A": [2.204, 2.783, 2.23, 2.783, 2.204], "their_changes_from_the_crystal's_percent": [-1.6, 0.1, -0.4, 0.1, -1.6], "each_face's_anions_and_any_foreign_ones_inside": {"top": ["1 NH3 on 1 cation at 2.31 Å, +0.08 e", "2 O on 2 cations at 1.99 Å, -1.25 e", "2 O on 4 cations at 2.22 Å, -1.37 e"], "bottom": ["1 NH3 on 1 cation at 2.31 Å, +0.08 e", "2 O on 2 cations at 1.99 Å, -1.25 e", "2 O on 4 cations at 2.22 Å, -1.37 e"]}, "cell_A": [[5.183, 0.0, 0.0], [0.0, 5.249, 0.0], [0.0, 0.0, 31.3]], "fractional_positions": {"H": "0.3733 0.0715 0.7762; 0.3209 0.3766 0.7736; 0.1089 0.1732 0.7509; 0.6091 0.6048 0.2490; 0.8211 0.4016 0.2263; 0.8736 0.7067 0.2238", "N": "0.3024 0.2115 0.7570; 0.8026 0.5665 0.2429", "O": "0.7134 0.5375 0.7296; 0.8305 0.0361 0.7284; 0.2402 0.4931 0.6708; 0.2596 0.9911 0.6699; 0.7377 0.9713 0.6493; 0.7532 0.4708 0.6490; 0.1521 0.8852 0.5922; 0.3383 0.3869 0.5920; 0.8418 0.2369 0.5681; 0.6511 0.7377 0.5678; 0.2561 0.1495 0.5088; 0.2376 0.6493 0.5087; 0.7376 0.1285 0.4913; 0.7561 0.6283 0.4912; 0.1511 0.0402 0.4322; 0.3417 0.5411 0.4319; 0.8386 0.3911 0.4080; 0.6522 0.8927 0.4078; 0.2533 0.3070 0.3510; 0.2378 0.8065 0.3507; 0.7598 0.7866 0.3301; 0.7404 0.2846 0.3292; 0.3307 0.7417 0.2717; 0.2135 0.2403 0.2704", "Hf": "0.5670 0.2395 0.6980; 0.9363 0.7384 0.6918; 0.0460 0.2247 0.6247; 0.4499 0.7247 0.6244; 0.5410 0.3962 0.5356; 0.9531 0.8967 0.5356; 0.4531 0.8812 0.4644; 0.0410 0.3817 0.4643; 0.9500 0.0530 0.3756; 0.5461 0.5531 0.3753; 0.4365 0.0394 0.3082; 0.0672 0.5382 0.3020"}}, "run_times": ["a crystal's r²SCAN+rVV10 relaxation in VASP, with steps from PET-MAD (12 atoms): 473 s on 16 vCPUs (AMD EPYC).", "a search of the faces with the learned potential PET-MAD, 7 runs (36 to 44 atoms): 113 to 415 s each on 16 vCPUs (AMD EPYC, Intel Xeon).", "a film's r²SCAN+rVV10 relaxation in VASP, with steps from PET-MAD, 4 runs (36 to 44 atoms): 467 to 625 s each on 16 vCPUs (AMD EPYC).", "relaxations with the learned potential PET-MAD, 5 runs (36 to 44 atoms): 23 to 55 s each on 8 vCPUs (AMD EPYC, Intel Xeon).", "a film's single points in VASP, in r²SCAN+rVV10, r²SCAN, PBEsol and the LDA, with Bader's charges by critic2, 2 runs (36 to 44 atoms): 401 to 678 s each on 16 vCPUs (AMD EPYC, Intel Xeon).", "a film's one-shot HSE06 single point in VASP, after one in r²SCAN+rVV10, 2 runs (36 to 44 atoms): 400 to 407 s each on 16 vCPUs (AMD EPYC).", "a film's HSE06 single point in VASP, after one in r²SCAN+rVV10, 2 runs (36 to 44 atoms): 1,178 to 1,947 s each on 32 vCPUs (AMD EPYC, Intel Xeon).", "a crystal's single points in VASP, in r²SCAN+rVV10, r²SCAN, PBEsol and the LDA, with Bader's charges by critic2 (12 atoms): 158 s on 8 vCPUs (AMD EPYC).", "a crystal's one-shot HSE06 single point in VASP, after one in r²SCAN+rVV10, 2 runs (12 atoms): 101 to 135 s each on 8 vCPUs (AMD EPYC).", "a crystal's HSE06 single point in VASP, after one in r²SCAN+rVV10 (12 atoms): 631 s on 16 vCPUs (AMD EPYC).", "a crystal's single points in VASP, in r²SCAN+rVV10, r²SCAN, PBEsol and the LDA, with Bader's charges by critic2 (12 atoms): 176 s on 16 vCPUs (AMD EPYC).", "a crystal's HSE06 single point in VASP, after one in r²SCAN+rVV10 (12 atoms): 583 s on 32 vCPUs (AMD EPYC).", "a molecule's r²SCAN+rVV10 relaxation in VASP, and its single points in the other functionals (4 atoms): 344 s on 16 vCPUs (Intel Xeon)."]}